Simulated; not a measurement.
{"formula": "GdY2N3", "space_group": "P-3m1", "property": "magnetic ground state among collinear orders", "method": {"name": "r²SCAN", "program": "dft", "known_error": "On compounds whose moments are Gd's in our tests, it told rightly whether a magnet has a net moment or is an antiferromagnet in 74 of 88, and gave a net moment to 14 of the 68 antiferromagnets. Its competing phases and elements may have used any of our builds. Put on one zero, their energies agreed within 0.13 meV per atom in nine of ten, but about one magnetic run in fifty ended in another state."}, "notes": ["The moments are spins alone, and a site's is that within a sphere whose radius is about 0.4 of its atom's shortest bond.", "A label such as N2 counts that element's sites, in the structure's order."], "caution": "Some of these results are doubtful; see the notes after them.", "values": {"magnetic_order": "ferromagnetic", "kind_of_order_is_decided_in_this_method": false, "net_moment_μB_per_formula_unit": 7.0, "magnetisation_T": 0.91, "site_moments_μB": {"Gd": 6.91, "N2": -0.06}, "list_of_orders": [{"order": "spins opposed in none of the Gd–Gd pairs at 3.48 Å and all at 8.53 Å", "energy_meV_per_magnetic_atom": -0.1}, {"order": "parallel spins", "energy_meV_per_magnetic_atom": 0}, {"order": "spins opposed in none of the Gd–Gd pairs at 3.48 Å and half at 8.53 Å", "energy_meV_per_magnetic_atom": 0.0}, {"order": "spins opposed in 1/3 of the Gd–Gd pairs at 3.48 Å and none at 8.53 Å", "energy_meV_per_magnetic_atom": 2.6}]}, "structure": {"cell": {"a": 3.48, "c": 8.529}, "sites": [["Gd", "1a", 0, 0, 0], ["Y", "2d", "1/3", "2/3", 0.3348], ["N", "1b", 0, 0, 0.5], ["N", "2d", "1/3", "2/3", 0.8305]], "relaxed_in": "r²SCAN", "starting_structure": "a calculated one from the Open Quantum Materials Database"}, "ground_state": {"method": "r²SCAN", "program": "dft", "energy_above_hull_meV_per_atom": 3}, "notes_on_the_results": {"notes": ["By their coarse meshes of k-points, the list's energies can be several meV off.", "The magnetic order is undecided, since the lowest states are too close to rank with confidence. One of them has opposed spins and no net moment, and the values are for another.", "This is the lowest state found from eight collinear starts. The list's distances and energies, per Gd, are from rougher runs with fewer k-points, on the structure relaxed from parallel spins. With the full k-points, and relaxed only where that promised a gain, the best other state lies 0.1 meV per Gd higher. The gap depends on the order: in r²SCAN and on the same k-points, another state, with opposed spins and no net moment, has a gap that is 0.27 eV wider. The list leaves out further states, from +5.1 up.", "In r²SCAN, a gap as narrow as this crystal's is often half the real one, or less."]}}